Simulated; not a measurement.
{"formula": "WO3", "space_group": "P2_1/c", "property": "relaxed structure and ground state", "method": {"name": "r²SCAN", "program": "ABINIT 10.8.3", "in_general": "The crystal is relaxed with density functional theory in ABINIT, a plane-wave PAW code, using r²SCAN, a meta-GGA functional, with spin. DFT starts from a learned potential's guess (PET-MAD or PET-OMat) where that lies near the starting structure, and from the starting structure too where the guess goes far. A few collinear magnetic orders are tried wherever a moment survives, and the relaxation keeps the starting symmetry unless such an order lowers it. All this is at 0 K, for perfectly ordered crystals, without zero-point energy, spin–orbit coupling, a Hubbard U or long-range dispersion forces. ABINIT's PAW files are the JTH set, which was made with PBE.", "caveats": ["With this program's PAW files, the formation energies of some oxides, nitrides and fluorides lay 0.04 to 0.07 eV per atom from another program's in tests."]}, "structure": {"cell": {"a": 7.351, "b": 7.567, "c": 10.626, "beta": 133.14}, "sites": [["W", "4e", 0.0321, 0.0298, 0.2804], ["W", "4e", 0.4686, 0.5257, 0.7173], ["O", "4e", 0.0241, 0.2407, 0.737], ["O", "4e", 0.2141, 0.0087, 0.9951], ["O", "4e", 0.2245, 0.0336, 0.5055], ["O", "4e", 0.2782, 0.5337, 0.2779], ["O", "4e", 0.2789, 0.5335, 0.7796], ["O", "4e", 0.5046, 0.7404, 0.2224]], "relaxed_in": "r²SCAN", "starting_structure": "a measured one from the Crystallography Open Database", "before_relaxation": {"space_group": "P2_1/c", "cell": {"a": 7.306, "b": 7.54, "c": 10.527, "beta": 133.06}, "sites": [["W", "4e", 0.0269, 0.0353, 0.2807], ["W", "4e", 0.4606, 0.5269, 0.7141], ["O", "4e", 0.0219, 0.2432, 0.7318], ["O", "4e", 0.2088, 0.016, 0.9944], ["O", "4e", 0.2219, 0.0383, 0.5046], ["O", "4e", 0.2813, 0.5364, 0.2839], ["O", "4e", 0.2919, 0.535, 0.7894], ["O", "4e", 0.4992, 0.7395, 0.2152]]}}, "values": {"volume_Å3_per_atom": 13.48, "density_g_per_cm3": 7.14, "formation_energy_eV_per_atom": -2.291, "band_gap_eV": 2.01, "least_direct_gap_eV": 2.01, "magnetic_order": "none"}, "measured": ["Measured at an unlisted temperature: a = 7.306 Å, b = 7.540 Å, c = 10.527 Å and β = 133.06° (Loopstra and Rietveld, Acta Crystallographica B 25, 1420, 1969; COD 2106382). The relaxed volume is 1.8% larger. In the measured cell, the relaxed fractional coordinates put every atom within 0.08 Å of its measured place."], "notes_on_the_results": {"notes": ["Relaxed WO₃: space group P2_1/c, 32 atoms in the primitive cell, 13.48 Å³ per atom, 7.14 g/cm³", "Neighbours: W1 and W2 have 6 O at 1.76 to 2.16 Å [WO₆ octahedron, uneven bonds, angles 79 to 101°]. O1, O2, O3 and O6 have 2 W (1 at 1.76 to 1.79 and 1 at 2.07 to 2.16 Å) (159 to 166° apart). O4 and O5 have 2 W at 1.88 to 1.91 Å (158 to 161° apart). The shortest W–W distance is 3.72 Å.", "The strongest bonds, judged by their lengths, form a three-dimensional network, which would be layers without the W–O bonds of 2.16 Å or more.", "DFT ends in this structure both from the starting structure and from a learned potential's guess.", "Formation energy: −2.291 eV per atom, from bcc W (space group Im-3m) and O₂ molecules.", "Magnetism: no moments survive from a start with parallel spins.", "Band gap (r²SCAN): 2.01 eV, direct, at Γ."]}, "run_times": {"this_calculation": ["The learned potential PET-MAD, first guess at the structure, which DFT may not use (32 atoms): 19 s on 4 vCPUs (Intel Xeon).", "ABINIT, r²SCAN single point, 3 runs (32 atoms): from 6.5 min (16 k-points, spin-polarised, light settings) to 16 min (48 k-points) on 16 vCPUs (AMD EPYC), summing to 36 min.", "The learned potential PET-OMat, finite-difference Hessian to precondition DFT's relaxation, 2 runs (32 atoms): 13 s each on 4 vCPUs (Intel Xeon).", "ABINIT, r²SCAN relaxation, 2 runs (32 atoms): 59 min (16 k-points, 12 steps) and 73 min (8 k-points, 9 steps) on 16 vCPUs (AMD EPYC).", "ABINIT, r²SCAN single point with band energies (32 atoms, 3×3×3 k-mesh, bands at 51 k-points): 15 min on 16 vCPUs (AMD EPYC).", "Together these used 49 vCPU-hours."]}}